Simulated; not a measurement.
{"formula": "CuGaSe2", "space_group": "I-42d", "property": "relaxed structure and ground state", "method": {"name": "PBE0", "program": "dft", "in_general": "The crystal is relaxed with density functional theory in a plane-wave PAW code, using PBE0, a hybrid functional with a quarter of exact exchange, with spin. DFT starts from a learned potential's guess (PET-MAD or PET-OMat) where that lies near the starting structure, and from the starting structure too where the guess goes far. A few collinear magnetic orders are tried wherever a moment survives, and the relaxation keeps the starting symmetry unless such an order lowers it. All this is at 0 K, for perfectly ordered crystals, without zero-point energy, spin–orbit coupling, a Hubbard U or long-range dispersion forces. Here r²SCAN relaxes each crystal first and searches its magnetic orders. PBE0 then relaxes it again on a coarser k-mesh, and its energy is corrected to the usual mesh by the change that r²SCAN shows between the two. In HSE06, where we tested it, that leaves an error of about 2 meV per atom in an insulator, and up to 20 in a metal. Where both functionals give a crystal no moments and a gap of over 0.15 eV, and r²SCAN shows that the coarser mesh displaces its structure, that is corrected in the same way.", "caveats": ["PBE0 is meant for wide gaps. In our tests, those that it put under 5 eV were 0.5 eV too wide on average, though ZnO's and AgCl's were a little too narrow."]}, "structure": {"cell": {"a": 5.644, "c": 11.102}, "sites": [["Cu", "4a", 0, 0, 0], ["Ga", "4b", 0, 0, 0.5], ["Se", "8d", 0.2515, 0.25, 0.125]], "relaxed_in": "PBE0", "starting_structure": "a measured one from the Crystallography Open Database", "before_relaxation": {"space_group": "I-42d", "cell": {"a": 5.619, "c": 11.026}, "sites": [["Cu", "4a", 0, 0, 0], ["Ga", "4b", 0, 0, 0.5], ["Se", "8d", 0.2506, 0.25, 0.125]]}}, "values": {"volume_Å3_per_atom": 22.11, "density_g_per_cm3": 5.47, "formation_energy_eV_per_atom": -0.646, "band_gap_eV": 1.98, "least_direct_gap_eV": 1.98, "magnetic_order": "none"}, "measured": ["Measured at 293 K: a = 5.619 Å and c = 11.026 Å (Souilah et al., Journal of Solid State Chemistry, 2010; COD 1563485). The relaxed volume is 1.6% larger. In the measured cell, the relaxed fractional coordinates put every atom within 0.01 Å of its measured place."], "notes_on_the_results": {"notes": ["Relaxed CuGaSe₂: space group I-42d, 8 atoms in the primitive cell, 22.11 Å³ per atom, 5.47 g/cm³", "Neighbours: Cu has 4 Se at 2.44 Å [CuSe₄ tetrahedron]. Ga has 4 Se at 2.43 Å [GaSe₄ tetrahedron]. Se has 2 Ga at 2.43 Å and 2 Cu at 2.44 Å. The shortest Cu–Cu distance is 3.96 Å, Cu–Ga 3.96 Å and Ga–Ga 3.96 Å.", "Formation energy: −0.646 eV per atom, from fcc Cu (space group Fm-3m), α-Ga (space group Cmce) and trigonal Se (space group P3_121).", "Magnetism: no moments. No lower state with moments came from a search in r²SCAN, or from a start with high spins in PBE0.", "r²SCAN had relaxed the crystal to 21.81 Å³ per atom.", "Band gap (PBE0): 1.98 eV, direct, at Γ. On this structure r²SCAN's gap is 0.57 eV, and direct. PBE0 is meant for wide gaps. In our tests, those that it put under 5 eV were 0.5 eV too wide on average, though ZnO's and AgCl's were a little too narrow."]}, "run_times": {"this_calculation": ["r²SCAN single point, 5 runs (8 atoms): from 7 s (75 k-points) to 31 s (256 k-points) on 4 vCPUs (Intel Xeon), summing to 88 s.", "r²SCAN relaxation (8 atoms, 5×5×5 k-mesh, 4 steps): 29 s on 4 vCPUs (Intel Xeon).", "PBE0 single point, 5 runs (8 atoms): from 34 s (75 k-points) to 94 s (5×5×5 k-mesh) on 16 vCPUs (Intel Xeon), summing to 5.3 min.", "PBEsol+U single point (8 atoms, 16 k-points, spin-polarised): 13 s on 4 vCPUs (Intel Xeon).", "PBE0 relaxation (8 atoms, 75 k-points, 4 steps): 1.9 min on 16 vCPUs (Intel Xeon).", "r²SCAN single point with band energies, 2 runs (8 atoms, 147 k-points): 10 s (bands at 3 k-points) and 25 s (bands at 90 k-points) on 4 vCPUs (Intel Xeon).", "Together these used 2.1 vCPU-hours."]}}